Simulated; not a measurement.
{"formula": "Nb9O21(PO4)", "space_group": "I-4", "property": "point defect", "of": {"defect": "Mn on Nb's site", "site": ["Nb", "8g", 0.1093, 0.2181, -0.0068]}, "method": {"name": "HSE06 supercell at one k-point, with the atoms held where r²SCAN left them after a search in PBEsol, and corrected for its size", "program": "VASP 6.6.1, with our DFT code for the band gap and the permittivities, and pydefect 0.10.1 for the correction", "known_error": "Twelve levels of V to Ni in five semiconductors, none an oxide or halide, lay 0.2 eV too near the valence band on average and up to 0.75."}, "notes": ["VASP then ran HSE06 on five of the defect's structures and on the perfect cell, with the atoms held. Those are the states that were stable in r²SCAN or might become so, with any other spin that lay lowest in PBEsol but that neither of the two could hold, and the hybrid hasn't tested any other charge. The valence-band top is the perfect cell's highest level, moved by r²SCAN's step from its k-point to the true top, and the gap of 3.7 eV is HSE06's by our DFT code.", "The remaining notes are on the crystal's structure and ground state.", "The gap in r²SCAN is typically 20 to 30% too narrow, by our tests."], "caution": "Some of these results are doubtful; see the notes after them.", "values": {"stable_charges": null, "transition_levels": null}, "structure": {"cell": {"a": 15.671, "c": 3.823}, "sites": [["Nb", "2a", 0, 0, 0], ["Nb", "8g", 0.1093, 0.2181, -0.0068], ["Nb", "8g", 0.1131, 0.6709, -0.0036], ["P", "2c", 0, 0.5, 0.25], ["O", "2b", 0, 0, 0.5], ["O", "8g", 0.0106, 0.7198, -0.0097], ["O", "8g", 0.0508, 0.4352, 0.469], ["O", "8g", 0.053, 0.116, -0.0023], ["O", "8g", 0.1128, 0.252, 0.4912], ["O", "8g", 0.1554, 0.3553, -0.0095], ["O", "8g", 0.1753, 0.7799, 0.0175]], "relaxed_in": "r²SCAN", "starting_structure": "a measured one from the Crystallography Open Database"}, "ground_state": {"method": "r²SCAN", "program": "our DFT code", "energy_above_hull_meV_per_atom": 0, "magnetic_order": "none"}, "notes_on_the_results": {"notes": ["By its imaginary polar vibration the perfect crystal would distort at 0 K, and these numbers are for the undistorted form.", "Charges from +2 to −2 were calculated, in a supercell of 105 atoms whose images lie 11.5 Å apart. There, at one mean-value k-point, away from Γ, VASP relaxed 31 defect structures with PBEsol, and then, with r²SCAN, the best at each charge that the defect held. A relaxation stops, often at its first step in the second functional, once it is predicted to gain under 4 meV more in the first or 8 meV in the second, and that gain is counted. One that runs out of steps may have up to 50 meV left. The size correction (after Kumagai and Oba) uses a static permittivity taken as 49 to over 200 by axis. In our DFT code's perturbation theory with r²SCAN a polar vibration is imaginary, at 150i cm⁻¹, so the crystal has no static permittivity of its own, and that vibration is taken as real and very soft. Of three sites it is on the one that is lowest at a charge of +2, by 0.19 and 0.40 eV in PBEsol. Its other charges were started only there, and on another site its levels may differ.", "Its levels in HSE06 aren't settled, since not every run finished soundly.", "Counting from the valence-band top, the study from r²SCAN's energies, in the same gap, has (+2/0) at 0.90 eV; (0/−1) at 0.99 eV; (−1/−2) at 2.64 eV.", "These further numbers aren't settled. By HSE06's own states, at +2, 0, −1 and −2, (+2/0) lies 0.04 eV above the valence-band top, (0/−1) lies 0.78 eV above the valence-band top and (−1/−2) lies 1.74 eV below the conduction-band bottom.", "Another form of this crystal is 1 meV per atom lower, so this one may be unstable to a distortion that this supercell can't hold."]}, "run_times": {"this_property": ["Our DFT code, r²SCAN single point (35 atoms, 24 k-points): 21 s on 4 vCPUs (AMD EPYC).", "Our DFT code, HSE06 single point with band energies (35 atoms, 24 k-points, bands at 4 k-points): 5.2 min on 16 vCPUs (AMD EPYC).", "Our DFT code, r²SCAN single point with band energies (35 atoms, 40 k-points, bands at 4 k-points): 15 s on 16 vCPUs (AMD EPYC).", "Our DFT code, r²SCAN DFPT Γ-point phonons, permittivity and Born charges with their ground state (35 atoms, 40 k-points, further k-points of its own for the field's response): 3.6 min on 16 vCPUs (AMD EPYC).", "pydefect, finite-size charge corrections, 31 runs: 2 to 4 s each on 4 vCPUs, summing to 92 s.", "Its runs, timed or not, include those on the perfect crystal, and the semilocal search for the defect's structures."]}}